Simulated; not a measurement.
{"formula": "CuNiF4", "space_group": "Cmmm", "property": "dielectric response", "method": {"name": "r²SCAN+U (U = 2.4 eV on Ni) finite displacements for the vibrations and the Born charges, by forces and Berry phases, and HSE06 perturbation theory for the electronic permittivity, at 0 K, in its magnetic order and averaged over that order's domains", "program": "dft", "known_error": "In our tests of this method on magnetic insulators in which HSE06 gave a value, most of them with a U, the electronic permittivity was typically 5% from the measured one (12 crystals, whose mean errors reached 10%), and the static one typically 7% (15, many measured at room temperature, whose mean errors reached 21%)."}, "notes": ["Perturbation theory here doesn't take r²SCAN with spin, so the electronic permittivity is HSE06's, on the same structure.", "The indices and the reflectance, at normal incidence, hold well below the gap and above the vibrations, and the polarisability is by Clausius and Mossotti's relation. A single permittivity is a mean over directions, and the single index and the reflectance follow from the mean electronic permittivity. The principal indices are listed lowest first, and the birefringence is their spread.", "Tensors have x along a and y in the plane of a and b, and a Born tensor is that of the atom at its site's listed position, with a row for each direction of the field. An element's sites are numbered in the structure's order.", "The listed frequencies are harmonic, at Γ and transverse, with each degenerate set given once, and a negative one is imaginary. Stability away from Γ wasn't calculated.", "The remaining notes are on the crystal's structure and ground state.", "r²SCAN+U can choose the wrong magnetic order, or give one to a crystal that really has none."], "caution": "Some of these results are doubtful; see the notes after them.", "values": {"static_permittivity": null, "electronic_permittivity": 2.51, "ionic_permittivity": null, "refractive_index": 1.58, "principal_refractive_indices": [1.57, 1.584, 1.596], "birefringence": 0.026, "reflectance_below_the_gap": 0.051, "electronic_polarisability_Å3_per_formula_unit": 5.32, "static_permittivity_tensor": null, "electronic_permittivity_tensor": [[2.55, 0, 0], [0, 2.47, 0], [0, 0, 2.51]], "born_charges_e": [{"site": "Cu", "mean": 2.17, "tensor": [[2.47, 0, 0], [0, 1.94, 0], [0, 0, 2.08]]}, {"site": "Ni", "mean": 2.21, "tensor": [[2.02, 0, 0], [0, 2.34, 0], [0, 0, 2.28]]}, {"site": "F1", "mean": -1.08, "tensor": [[-1.63, 0, 0], [0, -0.54, 0], [0, 0, -1.07]]}, {"site": "F2", "mean": -1.11, "tensor": [[-0.61, 0, 0], [0, -1.6, 0], [0, 0, -1.11]]}], "infrared_active_frequencies_cm-1": [165, 202, 218, 269, 288, 320, 366, 427, 471], "permittivity_that_each_adds": null, "other_optical_frequencies_cm-1": [-167, 66, 261, 292, 410, 541], "highest_polar_longitudinal_frequency_cm-1": 589}, "structure": {"cell": {"a": 6.375, "b": 6.592, "c": 3.17}, "sites": [["Cu", "2a", 0, 0, 0], ["Ni", "2c", 0.5, 0, 0.5], ["F", "4g", 0.2981, 0, 0], ["F", "4j", 0, 0.2029, 0.5]], "relaxed_in": "r²SCAN+U (U = 2.4 eV on Ni)", "starting_structure": "a calculated one from the Open Quantum Materials Database"}, "ground_state": {"method": "r²SCAN+U", "program": "dft", "energy_above_hull_meV_per_atom": 28, "magnetic_order": "ferrimagnetic"}, "notes_on_the_results": {"notes": ["The static permittivity is too unsure to count as a result. A vibration at Γ is imaginary, at 167i cm⁻¹, so in r²SCAN+U the crystal would distort, unless zero-point motion or heat holds it. The ions' response holds only at a minimum. Moving the atoms along the vibration at 167i cm⁻¹ would lower the space group to C2/m. As calculated, the static permittivity would be 5.53 along a, 5.40 along b and 5.35 along c, with a mean of 5.43.", "The lowest optical vibration's kinetic energy is 100% F, and the highest one's 100% F.", "By site, the lowest vibration's kinetic energy is 100% F2.", "Where the gap without exact exchange is narrow or closed, as it is here, HSE06's electronic permittivity can be far off.", "The structure's symmetry forbids piezoelectricity.", "For comparison, the crystal was relaxed again and calculated wholly in PBEsol, with a U of 7 eV on Cu and 6.2 eV on Ni. Its volume there is 0.5% larger. Its gap on the k-mesh is then 2.36 eV. That gives a mean electronic permittivity of 2.79 and no firm static one, with the lowest vibration at 172i cm⁻¹. That relaxation, and any run in PBEsol with phonons or Berry phases, count in this record's times, but not in its values.", "The remaining notes are on the crystal's structure and ground state.", "The crystal's relaxation began in space group P2/m with 6 atoms in the primitive cell, and ended within 0.03 Å of the higher symmetry of space group Cmmm.", "Another structure of this formula, one built by analogy with a form of LiCoF₄, in space group P2_1/c, lies 21 meV per atom below the crystal.", "The crystal has moments on Cu, which has no U, and in our tests on such compounds the gap in r²SCAN+U was typically a third of HSE06's."]}, "run_times": {"this_property": ["r²SCAN+U finite-difference Γ-point phonons with their ground state (6 atoms, 560 k-points, spin-polarised): 2.3 min on 16 vCPUs (Intel Xeon).", "r²SCAN+U single point with Berry-phase polarisation, 7 runs (6 atoms, 768 k-points, spin-polarised): 36 to 64 s each on 4 vCPUs (Intel Xeon), summing to 6.0 min.", "r²SCAN+U single point with Berry-phase polarisation, 6 runs (6 atoms, 768 k-points, spin-polarised): 12 to 33 s each on 16 vCPUs, summing to 2.5 min.", "HSE06 single point (6 atoms, 120 k-points, spin-polarised): 3.5 min on 16 vCPUs (Intel Xeon).", "HSE06 DFPT permittivity and Born charges with their ground state (6 atoms, 120 k-points, further k-points of its own for the field's response, spin-polarised): 6.2 min on 16 vCPUs (Intel Xeon).", "PBEsol+U single point, 4 runs (6 atoms, spin-polarised): from 7 s to 11 s (both of those: 128 k-points) on 4 vCPUs (Intel Xeon), summing to 33 s.", "PBEsol+U search for the lowest filling of the orbitals, 2 runs (6 atoms, 48 k-points, spin-polarised, light settings): 6 to 20 s each on 4 vCPUs (Intel Xeon).", "PBEsol+U relaxation (6 atoms, 128 k-points, spin-polarised, 6 steps): 22 s on 4 vCPUs (Intel Xeon).", "PBEsol+U relaxation (6 atoms, 512 k-points, spin-polarised, 2 steps): 9 s on 16 vCPUs (Intel Xeon).", "PBEsol+U single point with band energies, 3 runs (6 atoms, 512 k-points, spin-polarised): from 21 s (bands at 9 k-points) to 36 s (bands at 261 k-points) on 4 vCPUs (Intel Xeon), summing to 81 s.", "PBEsol+U DFPT Γ-point phonons, permittivity and Born charges with their ground state (6 atoms, 210 k-points, further k-points of its own for the field's response, spin-polarised): 32 s on 16 vCPUs (Intel Xeon).", "Together these used 4.6 vCPU-hours."]}}